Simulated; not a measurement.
{"formula": "LaZnSbO", "space_group": "P4/nmm", "property": "point defect", "of": {"defect": "Zr on La's site"}, "method": {"name": "r²SCAN supercell at one k-point, searched from several starting structures in PBEsol, relaxed in VASP, given its energies by single points in our DFT code, corrected for its size, and set against HSE06's band edges", "program": "VASP 6.6.1 for the supercells' structures, with our DFT code for their energies, our DFT code for the band edges and the permittivity, and pydefect 0.10.1 for the correction", "known_error": "Twenty donors' levels were 0.15 eV from measured ones on average, but the seven deeper than 0.1 eV were 0.4 off and the worst 1.4; formation energies were 0.5 eV off for Schottky and Frenkel pairs, nearly all in halides, and a like calculation of neutral oxygen vacancies was 0.8 eV off. All those tests but the oxygen vacancies' had VASP's energies for the supercells, and not our DFT code's. The cells weren't relaxed again in our DFT code, which would usually change the energies only slightly."}, "notes": ["Charges from +1 to −1 were calculated, in a supercell of 48 atoms whose images lie 9.5 Å apart. There, at one mean-value k-point, away from Γ, VASP relaxed nine defect structures with PBEsol, and then, with r²SCAN, the best at each charge that the defect held. A relaxation stops, often at its first step in the second functional, once it is predicted to gain under 4 meV more in the first or 8 meV in the second, and that gain is counted. One that runs out of steps may have up to 50 meV left. The size correction (after Kumagai and Oba) uses a static permittivity of 24 to 26 by axis, from our DFT code's perturbation theory with r²SCAN. That functional gives this crystal a direct gap of only 0.20 eV, so the permittivity is a rough one, from a coarse k-mesh that avoids the points of high symmetry.", "O₂ is taken as no richer than at 1000 K and 1 bar, and all else is at 0 K.", "The remaining notes are on the crystal's structure and ground state.", "With spin–orbit coupling a gap in r²SCAN is usually too narrow, so it needn't be nearer the real one than the gap without."], "caution": "Some of these results are doubtful; see the notes after them.", "structure": {"origin_choice": 2, "cell": {"a": 4.228, "c": 9.602}, "sites": [["La", "2c", 0.25, 0.25, 0.3796], ["Zn", "2a", 0.75, 0.25, 0], ["Sb", "2c", 0.25, 0.25, 0.8226], ["O", "2b", 0.75, 0.25, 0.5]], "relaxed_in": "r²SCAN", "starting_structure": "a calculated one from the Materials Project"}, "values": {"host_band_gap_eV": 0.58, "stable_charges": [1, 0], "transition_levels": [{"charges": "+1/0", "above_valence_band_eV": 0.55, "below_conduction_band_eV": 0.03}], "formation_energy_with_fermi_level_at_valence_band_top_eV": {"+1": 0.72, "0": 1.28, "-1": 2.29}, "formation_energy_with_fermi_level_in_mid_gap_eV": 1.01, "growth_for_these_energies": {"favours_the_defect": "most", "chemical_potentials_from_elements_at_0_K_eV": {"Zr": -2.03, "La": -3.02}, "in_equilibrium_with": ["solid ZnSb₂ (structure by analogy)", "solid LaZn₁₃ from the Materials Project", "solid ZrO₂ from the Materials Project", "solid La₂ZnSb₄ from the Materials Project"]}, "unpaired_electrons": {"+1": 0, "0": 1}}, "ground_state": {"method": "r²SCAN", "program": "our DFT code", "energy_above_hull_meV_per_atom": 0, "magnetic_order": "none"}, "notes_on_the_results": {"notes": ["Aligned by the mean electrostatic potential, HSE06's valence-band top lies 0.17 eV below r²SCAN's, and its conduction-band bottom 0.23 eV above r²SCAN's, whose gap is 0.19 eV with the supercell's settings. Spin–orbit coupling is left out, and may narrow that gap by up to a few tenths of an eV. Unless it is said below, a deep level stays put while those edges move, so its depth changes by that edge's shift.", "The formation energies and levels are from single points in our DFT code with r²SCAN, at the same k-point, on the structures that VASP relaxed: the perfect cell's and the defect's at charges of +1, 0 and −1. The elements' energies are our DFT code's too, as the chemical potentials are. The structures, the spins and the orbitals that decide which states count are VASP's. So are r²SCAN's own gap and band edges above.", "No negative state was found to be stable in the gap (though the crossing (0/−1) lies only 0.43 eV inside the conduction band).", "At a charge of +1, it has 4 O at 2.07 to 2.10 Å, where La had 4 O at 2.41 Å, and lies 0.4 Å off the site. At a charge of 0, with one unpaired electron and 72% of the atoms' spin on one Zr, it has 4 O at 2.11 Å, where La had 4 O at 2.41 Å, and lies 0.5 Å off the site.", "At a charge of −1 it or the atoms near it can rearrange, but the best such structure that was found misses being stable by 0.43 eV where it comes nearest: it has 4 O at 2.07 to 2.15 Å, where La had 4 O at 2.41 Å, and lies 0.7 Å off the site.", "Where Zr has a partly filled d or f shell, its levels are less sure, since r²SCAN misplaces such a shell. Not every starting structure settled in the search for a distortion that traps an electron at a charge of +1, so a lower state at a charge of 0 may have been missed.", "The level (+1/0) lies inside r²SCAN's own conduction band, and would leave the gap if it moved with that edge to HSE06's. Only the nearest neighbours are listed, so longer bonds may be left out.", "The remaining notes are on the crystal's structure and ground state.", "In r²SCAN, a gap as narrow as this crystal's is often half the real one, or less."]}, "run_times": {"this_property": ["Our DFT code, r²SCAN single point (8 atoms, 64 k-points): 8 s on 4 vCPUs (Intel Xeon).", "Our DFT code, HSE06 single point (8 atoms, 147 k-points): 2.0 min on 16 vCPUs (Intel Xeon).", "Our DFT code, HSE06 single point with band energies, 5 runs (8 atoms, 147 k-points): from 2.5 min (bands at 5 k-points) to 4.9 min (bands at 9 k-points) on 16 vCPUs (Intel Xeon), summing to 19 min.", "Our DFT code, r²SCAN single point with band energies (8 atoms, 147 k-points, bands at 4 k-points): 11 s on 4 vCPUs (Intel Xeon).", "Our DFT code, r²SCAN DFPT permittivity and Born charges with their ground state (8 atoms, 75 k-points): 5.6 min on 4 vCPUs (Intel Xeon).", "Our DFT code, r²SCAN DFPT Γ-point phonons with their ground state (8 atoms, 75 k-points): 6.2 min on 16 vCPUs (Intel Xeon).", "pydefect, finite-size charge corrections, 11 runs: 2 to 5 s each on 4 vCPUs, summing to 26 s.", "Our DFT code, r²SCAN single point, 4 runs (48 atoms, 1 k-point): from 28 s to 54 s (both of those: charged cell) on 4 vCPUs (Intel Xeon), summing to 2.9 min.", "Its runs, timed or not, include those on the perfect crystal, and any on an element, but not those behind its hull of competing phases."]}}